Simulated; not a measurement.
{"material": "amorphous Sn₆₀Al₂₆In₁₄ oxide", "family": "amorphous oxide semiconductors", "design": {"base": "Sn", "second": "In", "second_percent": 14, "third": "Al", "third_percent": 26, "fourth": null, "fourth_percent": 0}, "nominal_atomic_percent": {"Al": 9.29, "In": 5.0, "O": 64.29, "Sn": 21.43}, "method": "One cell of this glass, which learned potentials quenched from the melt and DFT then relaxed. One cell's values scatter about the glass's. Springs kept the hot anions from pairing. So fast a quench leaves more disorder than a real glass has, and the composition may really crystallise or unmix. VASP then calculated the cells in r²SCAN+rVV10 at one k-point, without spin. A cell counts as relaxed if no force is over 0.15 eV/Å. A learned potential proposes how the ions follow a strain or a field, and directions in which it slides are pinned. That can leave one cell's modulus a fifth too high. The moduli are Voigt's averages, an upper bound. Neighbours are counted within 1.32 times the cation's usual distance to its three nearest anions, and their means are over the cations. The mean bond length averages each kind of bond's median. The formation energy is from the elements' crystals and molecules, whose runs had their own cutoff and k-meshes, with no correction. The electrons' responses are plain r²SCAN's. ε∞ is from our DFT code, by perturbation theory on a 3×3×3 mesh, with the cells as VASP had relaxed them. The ions' part of κ is VASP's, with Born charges from a finite field at one k-point. The spectrum is VASP's, of independent electrons on a 3×3×3 mesh, with the empty bands raised by HSE06's shift. Tauc's line is fitted where α is 30,000 to 200,000 per cm, and no gap is given where it ends well below the cells' lowest transitions. The index is at 633 nm, from our DFT code's ε∞, with that spectrum's dispersion.", "check_against_measurements": {"summary": "Against measurements on dense films and bulk glasses of oxides and oxynitrides, this method's mean error, and its root-mean-square error in a change, were: density 1% low and 5% (45 cases); Young's modulus 18% low and 21% (29 cases); index 1% high and 3% (34 cases); dielectric constant κ 3% low and 37% (76 cases); Tauc gap 13% low and 23% (31 cases, and 1 with no value). Over amorphous materials of all sorts, they were 1% high and 2% for 50 bond lengths, and 1% high and 13% for 53 coordination numbers. No formation energy or thermal conductivity was compared. Those cases had ε∞ from VASP's finite field at one k-point, so the index and κ with our DFT code's ε∞ haven't been compared with measurements.", "properties": {"density": {"bar": "met", "least_change_taken_as_resolved": "12%"}, "Young's modulus": {"bar": "missed, with an error in a change of 21% (23% among films), against a bar of 11% and 64% for predicting no change", "least_change_taken_as_resolved": "26%"}, "refractive index": {"bar": "missed, with an error in a change of 4.1% among films, against a bar of 3.5% and 19% for predicting no change", "least_change_taken_as_resolved": "7%"}, "dielectric constant κ": {"bar": "missed, with an error in a change of 37% (45% among films), against a bar of 15% and 90% for predicting no change", "least_change_taken_as_resolved": "57%"}, "mean bond length": {"bar": "missed, with an error in a change of 2.7% among films, against a bar of 2% and 22% for predicting no change", "least_change_taken_as_resolved": "4%"}, "mean coordination number": {"bar": "missed, with an error in a change of 13% (15% among films), against a bar of 10% and 69% for predicting no change", "least_change_taken_as_resolved": "17%"}}}, "atoms_in_the_cell": {"Al": 9, "In": 5, "O": 63, "Sn": 21}, "density_g_per_cm3": 5.858, "youngs_modulus_gpa": 133.6, "mean_coordination": 5.457, "mean_bond_length_angstrom": 2.018, "formation_energy_ev_per_atom": -2.076, "static_dielectric_constant": 12.864, "refractive_index": 2.014, "bulk_modulus_gpa": 109.182, "shear_modulus_gpa": 51.541, "electronic_dielectric_constant": 3.9, "hse06_gap_between_levels_at_gamma_ev": 2.678, "failures": [], "structure_from_the_learned_potential": {"cubic_cell_side_angstrom": 10.707, "positions_angstrom": {"Al": [[10.343, 10.227, 5.869], [3.212, 0.381, 5.232], [5.007, 1.204, 7.515], [7.7, 3.469, 0.859], [6.118, 8.432, 1.649], [1.348, 4.619, 6.606], [0.724, 9.557, 3.465], [5.067, 5.222, 4.149], [7.465, 5.977, 2.032]], "In": [[5.539, 0.865, 0.069], [4.017, 9.014, 8.736], [6.807, 3.891, 7.203], [3.525, 2.852, 2.459], [0.598, 3.542, 0.503]], "O": [[7.05, 2.272, 10.224], [7.904, 5.368, 8.264], [0.339, 9.049, 7.116], [2.104, 8.416, 9.973], [5.439, 4.731, 8.69], [5.461, 4.925, 5.91], [2.706, 1.526, 4.014], [4.511, 6.926, 4.91], [4.485, 8.702, 2.468], [6.563, 8.752, 5.848], [10.24, 8.345, 10.12], [6.308, 1.912, 6.585], [10.673, 5.415, 0.209], [1.551, 7.939, 4.012], [8.658, 7.756, 6.679], [8.639, 10.415, 6.536], [4.06, 9.999, 10.582], [1.359, 9.665, 1.851], [1.399, 10.211, 5.102], [4.96, 0.243, 4.573], [7.127, 5.135, 0.343], [9.792, 2.854, 3.488], [3.608, 9.377, 5.753], [8.011, 6.368, 3.943], [6.773, 8.839, 3.343], [2.937, 7.646, 7.608], [5.41, 7.349, 8.113], [4.35, 3.908, 0.735], [0.613, 6.193, 8.255], [3.397, 1.361, 6.726], [0.035, 0.537, 3.158], [8.281, 10.311, 9.116], [4.748, 1.231, 1.955], [3.07, 5.666, 10.081], [10.595, 5.673, 3.114], [10.418, 1.321, 5.72], [6.631, 9.822, 0.675], [7.286, 2.058, 1.982], [8.559, 2.501, 7.901], [5.274, 7.27, 0.311], [9.213, 0.132, 0.776], [7.82, 0.899, 4.19], [2.311, 10.501, 8.424], [8.023, 3.609, 5.421], [0.05, 0.839, 9.086], [2.059, 6.182, 5.804], [1.508, 3.012, 2.213], [4.54, 1.974, 9.057], [10.23, 5.229, 5.987], [5.588, 10.293, 8.062], [5.213, 3.4, 3.708], [3.031, 4.574, 7.544], [3.415, 5.122, 3.158], [9.861, 9.165, 4.424], [7.781, 7.597, 1.347], [2.089, 2.771, 9.888], [5.741, 5.992, 2.615], [1.499, 3.958, 4.884], [2.426, 6.973, 1.468], [7.662, 7.914, 9.25], [8.19, 4.44, 2.352], [0.78, 3.169, 7.431], [9.392, 2.755, 0.42]], "Sn": [[1.924, 8.266, 5.988], [8.41, 1.696, 6.046], [8.155, 8.184, 4.694], [4.127, 5.853, 1.262], [8.832, 1.476, 9.599], [1.791, 1.712, 8.152], [6.49, 6.287, 9.532], [5.065, 8.846, 4.473], [9.034, 1.225, 2.471], [4.202, 6.15, 6.916], [1.66, 5.851, 3.817], [7.343, 9.21, 7.648], [0.855, 2.204, 4.109], [3.763, 3.859, 9.419], [9.507, 6.202, 7.54], [9.199, 4.684, 4.151], [8.439, 9.079, 0.079], [1.265, 6.6, 10.168], [6.02, 1.594, 3.53], [2.97, 8.95, 1.172], [0.639, 9.609, 9.077]]}}, "structure_relaxed_by_dft": {"cubic_cell_side_angstrom": 10.697, "positions_angstrom": {"Al": [[10.336, 10.213, 5.869], [3.204, 0.373, 5.227], [4.999, 1.202, 7.494], [7.684, 3.469, 0.86], [6.111, 8.427, 1.646], [1.346, 4.621, 6.597], [0.734, 9.553, 3.465], [5.068, 5.211, 4.148], [7.458, 5.976, 2.038]], "In": [[5.529, 0.869, 0.061], [4.023, 8.998, 8.726], [6.805, 3.881, 7.199], [3.518, 2.84, 2.459], [0.596, 3.529, 0.497]], "O": [[7.041, 2.278, 10.211], [7.902, 5.36, 8.263], [0.332, 9.031, 7.118], [2.093, 8.404, 9.974], [5.428, 4.735, 8.678], [5.469, 4.915, 5.902], [2.702, 1.512, 4.004], [4.505, 6.916, 4.908], [4.481, 8.686, 2.466], [6.55, 8.747, 5.845], [10.224, 8.336, 10.11], [6.303, 1.901, 6.558], [10.647, 5.404, 0.203], [1.563, 7.941, 4.005], [8.649, 7.75, 6.672], [8.631, 10.403, 6.527], [4.051, 9.996, 10.564], [1.382, 9.689, 1.855], [1.4, 10.201, 5.109], [4.949, 0.232, 4.562], [7.1, 5.131, 0.351], [9.784, 2.854, 3.489], [3.602, 9.362, 5.758], [8.008, 6.368, 3.941], [6.771, 8.833, 3.336], [2.933, 7.627, 7.615], [5.422, 7.348, 8.093], [4.358, 3.896, 0.732], [0.622, 6.188, 8.238], [3.388, 1.362, 6.712], [0.027, 0.535, 3.173], [8.259, 10.314, 9.109], [4.741, 1.216, 1.954], [3.049, 5.642, 10.083], [10.591, 5.675, 3.102], [10.42, 1.319, 5.735], [6.617, 9.817, 0.669], [7.272, 2.059, 1.983], [8.548, 2.506, 7.883], [5.26, 7.269, 0.308], [9.205, 0.12, 0.791], [7.816, 0.883, 4.181], [2.304, 10.484, 8.398], [8.019, 3.607, 5.411], [0.045, 0.842, 9.08], [2.051, 6.177, 5.794], [1.503, 3.022, 2.214], [4.546, 1.978, 9.035], [10.219, 5.233, 5.978], [5.584, 10.289, 8.051], [5.207, 3.39, 3.712], [3.028, 4.566, 7.53], [3.418, 5.11, 3.156], [9.86, 9.143, 4.423], [7.772, 7.591, 1.345], [2.093, 2.753, 9.879], [5.739, 5.994, 2.617], [1.498, 3.958, 4.879], [2.422, 6.956, 1.479], [7.653, 7.915, 9.243], [8.186, 4.436, 2.351], [0.769, 3.182, 7.439], [9.378, 2.751, 0.424]], "Sn": [[1.923, 8.253, 5.993], [8.404, 1.693, 6.03], [8.143, 8.183, 4.693], [4.13, 5.841, 1.265], [8.819, 1.488, 9.579], [1.781, 1.711, 8.135], [6.488, 6.284, 9.52], [5.058, 8.833, 4.47], [9.028, 1.235, 2.467], [4.206, 6.139, 6.911], [1.67, 5.858, 3.801], [7.333, 9.206, 7.642], [0.857, 2.203, 4.113], [3.762, 3.85, 9.408], [9.5, 6.201, 7.534], [9.196, 4.687, 4.144], [8.428, 9.076, 0.078], [1.255, 6.59, 10.159], [6.014, 1.586, 3.528], [2.972, 8.934, 1.166], [0.637, 9.603, 9.071]]}}, "run_times": ["r²SCAN response to a field in our DFT code, 4 runs (98 atoms): 25 to 35 s each on one H100."]}